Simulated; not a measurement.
{"formula": "Ni2TiGa", "space_group": "P6_3/mmc", "property": "electric field gradients and quadrupole couplings", "method": {"name": "r²SCAN", "program": "our DFT code", "known_error": "In our tests on 74 crystals, 83 quadrupole couplings of various elements lay typically 10% from the measured ones, and within 25% four times in five, though small ones can be far off."}, "notes": ["The gradients are for atoms at rest. Vzz is the tensor's principal value of largest size. A coupling is the size of eQVzz/h, for the isotope's tabulated quadrupole moment Q (Stone, IAEA, INDC(NDS)-0833, 2021).", "The gradient at Ni is less sure than the known error says. In our repeats of gradients over 0.3 × 10²¹ V/m² that passed our other checks, our DFT code's and VASP's sizes differed by over a quarter at 17 of 48 sites of Ni and 12 of 44 of Ir, against 4% of all others."], "caution": "Some of these results are doubtful; see the notes after them.", "values": {"sites": {"Ni": {"Vzz_1e21_V_per_m2": -3.17, "asymmetry": 0.0, "isotope": "61Ni", "quadrupole_coupling_size_MHz": 12.4, "highest_NQR_line_MHz": 6.2}, "Ti": {"Vzz_1e21_V_per_m2": -4.11, "asymmetry": 0.0, "isotope": "49Ti", "quadrupole_coupling_size_MHz": 24.5, "highest_NQR_line_MHz": 5.26}, "Ga": {"Vzz_1e21_V_per_m2": 12.2, "asymmetry": 0.0, "Vzz_axis": "along c", "isotope": "69Ga", "quadrupole_coupling_size_MHz": 50.4, "highest_NQR_line_MHz": 25.2}}}, "structure": {"cell": {"a": 3.975, "c": 7.606}, "sites": [["Ni", "4f", "1/3", "2/3", 0.5869], ["Ti", "2c", "1/3", "2/3", 0.25], ["Ga", "2a", 0, 0, 0]], "relaxed_in": "r²SCAN", "starting_structure": "a calculated one from the Alexandria database"}, "ground_state": {"method": "r²SCAN", "program": "our DFT code", "energy_above_hull_meV_per_atom": 34, "magnetic_order": "none"}, "notes_on_the_results": {"notes": ["By Löwdin's projections, Ga's p orbital along the axis of Vzz holds 0.81 electrons, and the two across it 1.00 each on average. These counts move charge from anions to cations, so they compare only between sites with like neighbours, and to about 0.03 electron. In our tests an imbalance of under 0.2 electron followed the gradient poorly.", "At Ni and Ti, a coarser mesh of k-points may change the gradient by up to a quarter, or by 0.04 × 10²¹ V/m² where it is small.", "The remaining notes are on the crystal's structure and ground state.", "The crystal lies 34 meV per atom above another structure of this formula, a measured one (COD 1522461) in space group Fm-3m."]}, "run_times": {"this_property": ["Our DFT code, r²SCAN single point with electric field gradients (8 atoms, 4,851 k-points): 16 s on 16 vCPUs (AMD EPYC).", "Our DFT code, r²SCAN single point with electric field gradients (8 atoms, 2,304 k-points): 37 s on 4 vCPUs (Intel Xeon).", "Our DFT code, r²SCAN single point (8 atoms, 1,029 k-points): 24 s on 4 vCPUs (Intel Xeon).", "Together these used 8.3 vCPU-minutes."]}}